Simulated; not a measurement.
{"formula": "Ca2ZrSi4O12", "space_group": "P2_1/m", "property": "Bader charges", "method": {"name": "r²SCAN, with Bader's analysis of the density", "program": "our DFT code", "known_error": "In our tests on over 100 crystals, our DFT code's and VASP's mean charges of an element differed by 0.01 e in the median, and by about 0.3 e at most, in perchlorates, where our DFT code's match a calculation with all the electrons."}, "notes": ["Sites are numbered by element in the order of the structure's list, and are given only where an element's atoms differ by 0.05 e or more.", "A Bader charge is not an oxidation state: in a salt it's usually smaller, and in an alloy it also counts how the atoms share the space.", "Our own script averages the atoms' charges, and gives any maximum of the density on a bond between two like atoms of a non-metal or metalloid to those atoms.", "The remaining notes are on the crystal's structure and ground state.", "The gap in r²SCAN is typically 20 to 30% too narrow, by our tests."], "structure": {"cell": {"a": 5.329, "b": 13.697, "c": 7.416, "beta": 109.05}, "sites": [["Ca", "2a", 0, 0, 0], ["Ca", "2e", 0.1673, 0.25, 0.3132], ["Zr", "2c", 0, 0, 0.5], ["Si", "4f", 0.4315, 0.6401, 0.8846], ["Si", "4f", 0.4338, 0.6381, 0.3199], ["O", "2e", 0.6301, 0.25, 0.6309], ["O", "2e", 0.6943, 0.25, 0.1917], ["O", "4f", 0.209, 0.5667, 0.3437], ["O", "4f", 0.2147, 0.5636, 0.7586], ["O", "4f", 0.2655, 0.1193, 0.5448], ["O", "4f", 0.2744, 0.1327, 0.1201], ["O", "4f", 0.402, 0.6266, 0.0952]], "relaxed_in": "r²SCAN", "starting_structure": "a calculated one from the Materials Project"}, "values": {"mean_charges_e": {"Ca": 1.66, "Zr": 2.8, "Si": 3.33, "O": -1.62}, "charges_of_unlike_sites_e": {"O1": -1.7, "O2": -1.7, "O3": -1.56, "O4": -1.57, "O5": -1.57, "O6": -1.62, "O7": -1.7}, "mean_basin_volumes_Å3": {"Ca": 12.5, "Zr": 10.0, "Si": 2.8, "O": 17.1}}, "ground_state": {"method": "r²SCAN", "program": "our DFT code", "energy_above_hull_meV_per_atom": 12, "magnetic_order": "none"}, "run_times": {"this_property": ["Our DFT code, r²SCAN single point with Bader charges (38 atoms, 80 k-points): 32 s on 16 vCPUs (AMD EPYC)."]}}